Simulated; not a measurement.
{"formula": "C5H8N4O6", "space_group": "P-1", "property": "spin–orbit splittings at the band edges", "method": {"name": "r²SCAN with spin–orbit coupling", "program": "dft", "known_error": "In our tests on 11 semiconductors with no atom heavier than tellurium, r²SCAN's split-off energies were typically 5% under the measured ones (in Carrier and Wei, arXiv:cond-mat/0403409), while its gaps are usually too narrow, and its spin splittings have had only one test against measurement (Sakano et al., arXiv:1205.3005)."}, "notes": ["The bands, and so the gap, were made self-consistent with spin–orbit coupling, with no atom moved.", "The crystal has an inversion, which with time reversal keeps every level twofold, so no band's spins are split.", "Coordinates of k are in the reciprocal axes of the conventional cell.", "The remaining notes are on the crystal's structure and ground state.", "In a crystal of molecules, the gap in r²SCAN+rVV10 was typically 35 to 45% narrower than by G₀W₀ in our tests."], "structure": {"cell": {"a": 4.993, "b": 7.546, "c": 11.659, "alpha": 97.31, "beta": 98.15, "gamma": 106.15}, "sites": [["C", "2i", 0.013, 0.1104, 0.2131], ["C", "2i", 0.036, 0.9279, 0.1746], ["C", "2i", 0.1543, 0.1941, 0.9337], ["C", "2i", 0.3946, 0.1482, 0.3695], ["C", "2i", 0.4106, 0.9733, 0.3275], ["H", "2i", 0.189, 0.3451, 0.3446], ["H", "2i", 0.1708, 0.6852, 0.8028], ["H", "2i", 0.2291, 0.4291, 0.0385], ["H", "2i", 0.276, 0.6422, 0.1803], ["H", "2i", 0.3101, 0.8893, 0.9119], ["H", "2i", 0.4335, 0.0835, 0.629], ["H", "2i", 0.5048, 0.5404, 0.2163], ["H", "2i", 0.467, 0.7588, 0.5531], ["O", "2i", 0.0522, 0.2465, 0.5596], ["O", "2i", 0.1195, 0.3588, 0.9555], ["O", "2i", 0.1988, 0.5634, 0.416], ["O", "2i", 0.2176, 0.4996, 0.6921], ["O", "2i", 0.3223, 0.1378, 0.9955], ["O", "2i", 0.3289, 0.5268, 0.1625], ["N", "2i", 0.0244, 0.3918, 0.6109], ["N", "2i", 0.1702, 0.8156, 0.8385], ["N", "2i", 0.1984, 0.2115, 0.312], ["N", "2i", 0.2306, 0.867, 0.2313]], "relaxed_in": "r²SCAN+rVV10", "starting_structure": "a measured one from the Crystallography Open Database"}, "values": {"r²SCAN_gap_without_the_coupling_eV": 2.35, "r²SCAN_gap_with_the_coupling_eV": 2.35, "valence_top_at": "zone-boundary point k = (0, 0.5, −0.5)", "conduction_bottom_at": "zone-boundary point k = (0, 0, 0.5)", "valence_spin_splitting_meV": 0, "valence_spin_splitting_coefficient_α_eV_Å": 0, "conduction_spin_splitting_meV": 0, "conduction_spin_splitting_coefficient_α_eV_Å": 0}, "ground_state": {"method": "r²SCAN+rVV10", "program": "dft", "energy_above_hull_meV_per_atom": 311, "magnetic_order": "none"}, "notes_on_the_results": {"notes": ["Without the coupling, neither edge is a threefold level that lies clear of the other bands, so no split-off energy is given.", "The remaining notes are on the crystal's structure and ground state.", "Its volume ends 7% smaller than in the measured structure from which it began. The calculation leaves out thermal and zero-point expansion."]}, "run_times": {"this_property": ["r²SCAN single point, 2 runs (46 atoms): 8 s (24 k-points) and 22 s (112 k-points) on 16 vCPUs (AMD EPYC).", "r²SCAN single point with band energies, 2 runs (46 atoms, 24 k-points): 9 s (bands at 29 k-points) and 17 s (bands at 100 k-points) on 16 vCPUs (AMD EPYC).", "r²SCAN+SOC single point with band energies (46 atoms, 24 k-points, with a search for the band edges over many further k-points): 19 s on 16 vCPUs (AMD EPYC).", "Together these used 20 vCPU-minutes."]}}